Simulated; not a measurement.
{"formula": "NiO", "space_group": "Fm-3m", "property": "the elastic constants, and the bulk, shear and Young's moduli", "method": {"name": "small strains, starting from the crystal as relaxed in LDA", "program": "our DFT code", "run_in": "LDA", "as_run": ["Our DFT code strained the relaxed crystal, in LDA."], "in_general": "The cell is strained slightly along each independent direction, its atoms are relaxed, and the elastic constants are read from the stresses, in the ground state's own method and magnetic order. The moduli are Hill's means for a dense polycrystal at 0 K. They say how a perfect crystal gives at first, and nothing of when it yields or breaks. Our DFT code, VASP or ABINIT gives the forces and stresses, and our own scripts fit the constants to them. Outside our DFT code they also relax the atoms, and they correct VASP's stress for its cutoff."}, "notes": ["Our DFT code strained the relaxed crystal, in LDA."], "structure": {"cell": {"a": 4.061}, "sites": [["Ni", "4a", 0, 0, 0], ["O", "4b", 0.5, 0.5, 0.5]], "relaxed_in": "LDA", "starting_structure": "a measured one from the Crystallography Open Database"}, "values": {"bulk_modulus_in_GPa": 252, "shear_modulus_in_GPa": 76, "Young's_modulus_in_GPa": 207}, "notes_on_the_results": {"notes": ["Elastic constants in GPa (atoms relaxed under strains of about 1%, averaged over magnetic domains): C₁₁ = 430, C₁₂ = 163, C₄₄ = 51.1.", "A polycrystal, by Hill's mean: bulk modulus 252 GPa, shear modulus 76.0 GPa, Young's modulus 207 GPa, Poisson's ratio 0.36."]}, "run_times": {"this_calculation": ["Our DFT code, LDA relaxation in a fixed cell for the elastic constants, 5 runs (4 atoms, 25×25×25 k-mesh, spin-polarised, 1 step): 27 s to 2.6 min each on 16 vCPUs (Intel Xeon), summing to 6.3 min."]}}